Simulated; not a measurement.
{"formula": "LuInI6", "space_group": "C2", "property": "refractive index and optical absorption", "method": {"name": "r²SCAN+rVV10 by independent particles, moved to HSE06's gap, without excitons, local fields, phonons or spin–orbit coupling", "program": "dft", "known_error": "In our tests on 54 crystals with direct gaps over 1.2 eV, it missed the refractive index measured below the gap by 3% on average, while Abbe numbers were about a quarter too high, and absorption near the edge was often only half the measured."}, "notes": ["Local fields would lower the index and the absorption most for light polarised perpendicular to its layers. In our tests on four layered semiconductors, that index less the one within the layers was 0.2 to 0.6 too high, so a large birefringence may be half the real one, and a small one many times too small or of the wrong sign. If p, d or f levels of I form a band edge, spin–orbit coupling mixes them, which can brighten a weak or forbidden transition, though not one that parity forbids.", "The onsets share the error of HSE06's gap. In our tests on 31 oxides and halides of Zn, Cd, Ga, In, Ge, Sn or Sb, HSE06's gap was nearly always narrower than the measured one, by 0.55 eV on average.", "Coordinates of k are in the reciprocal axes of the conventional cell.", "The remaining notes are on the crystal's structure and ground state.", "The gap of a halide in r²SCAN+rVV10 is typically 25 to 35% too narrow, by our tests.", "With spin–orbit coupling a gap in r²SCAN+rVV10 is usually too narrow, so it needn't be nearer the real one than the gap without."], "caution": "Some of these results are doubtful; see the notes after them.", "structure": {"cell": {"a": 7.319, "b": 12.677, "c": 7.326, "beta": 109.08}, "sites": [["Lu", "2a", 0, 0, 0], ["In", "2a", 0, 0.333, 0], ["I", "4c", 0.2364, 0.1682, 0.2499], ["I", "4c", 0.245, 0.3368, 0.7545], ["I", "4c", 0.2495, 0.4938, 0.2471]], "relaxed_in": "r²SCAN+rVV10", "starting_structure": "a guess, made by putting other elements into another crystal's structure, and relaxing or resizing it with learned potentials"}, "values": {"refractive_index_at_long_wavelengths": 2.21, "electronic_permittivity": 4.89, "refractive_index_at_589_nm": 2.38, "refractive_index_at_589_nm_by_polarisation": {"nearly perpendicular to the ab plane": 2.31, "at 3° from a": 2.42, "along b": 2.42}, "birefringence_at_long_wavelengths": 0.06, "birefringence_at_589_nm": 0.11, "abbe_number": null, "onset_of_direct_absorption_at_1_per_μm_eV": 2.6, "onset_above_band_gap_eV": 0.2, "onset_of_direct_absorption_at_10_per_μm_eV": 2.75, "direct_absorption_at_589_nm_per_μm": 0, "efficiency_of_an_ideal_solar_cell_0.5_μm_thick_by_direct_absorption_percent": 9.9}, "ground_state": {"method": "r²SCAN+rVV10", "program": "dft", "energy_above_hull_meV_per_atom": 12, "magnetic_order": "none"}, "notes_on_the_results": {"notes": ["Every transition is moved up by 0.55 eV, which makes the least direct gap 2.55 eV, as in HSE06. The band gap in HSE06 is 2.40 eV, and without phonons nothing is absorbed between the two.", "The transition across r²SCAN+rVV10's least direct gap, at a point near k = (0.28, 1, −0.29), is weak: its Kane energy 2|p|²/m is 0.05 eV, as a mean over polarisations. The first transition at that point whose mean Kane energy is 1 eV or more lies 2.67 eV higher.", "The polarisations' onsets lie close together: their spread, from where one reaches 1 per μm to where all do, is 0.04 eV.", "Up to 10 eV, the mean ε₂, smoothed by 0.1 eV, has peaks of 2.6 at 3.4 eV, 6.1 at 5.4 eV and 8.8 at 7.0 eV.", "The mean index rises by 0.2685 from 656 to 486 nm, for an Abbe number of 5.2, which doesn't count, since the crystal absorbs at or near those wavelengths.", "Sunlight (AM1.5G) offers 7.5 mA/cm² above the band gap of 2.40 eV, of which a film 500 nm thick on a mirror, with no reflection at its front, absorbs 5.1 by direct transitions. With only the radiative loss of a perfect absorber with that gap, a film's efficiency would be 9.9%.", "Spin–orbit coupling, which is left out, narrows the least direct gap by 0.34 eV, and may move the onsets by as much. A solar cell's efficiency could be far from this one."]}, "run_times": {"this_property": ["HSE06 single point with band energies (8 atoms, 30 k-points, bands at 7 k-points): 29 s on 16 vCPUs (Intel Xeon).", "r²SCAN+rVV10 single point with independent-particle optics (8 atoms, 60 k-points, 30-point k-mesh for the optics, 129 bands, k·p interpolation between the k-points): 2.3 min on 4 vCPUs (Intel Xeon).", "r²SCAN+rVV10 single point with independent-particle optics (8 atoms, 60 k-points, 1 k-point for the optics, 23 empty bands): 74 s on 4 vCPUs (Intel Xeon).", "Together these used 22 vCPU-minutes."]}}